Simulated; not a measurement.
{"formula": "C2H6MnO6", "space_group": "P2_1/c", "property": "band gap", "method": {"name": "HSE06, without phonons or spin–orbit coupling", "program": "dft"}, "notes": ["Excitations within a partly filled d shell can absorb light far below this gap.", "Coordinates of k are in the reciprocal axes of the conventional cell.", "The remaining notes are on the crystal's structure and ground state.", "r²SCAN+U+rVV10 can choose the wrong magnetic order, or give one to a crystal that really has none."], "values": {"band_gap_eV": 5.05, "gap_type": "indirect, but nearly direct", "valence_top_at": "zone-boundary point k = (0.5, 0.5, 0)", "conduction_bottom_at": "zone-boundary point k = (0, 0.5, 0)", "least_direct_gap_eV": 5.07, "least_direct_gap_at": "zone-boundary point k = (0, 0.5, 0)", "sizes_of_the_largest_moments_within_atomic_spheres_μB": {"Mn": 4.29}}, "structure": {"cell": {"a": 8.724, "b": 7.045, "c": 9.565, "beta": 98}, "sites": [["Mn", "2a", 0, 0, 0], ["Mn", "2d", 0.5, 0, 0.5], ["H", "4e", 0.0441, 0.1516, 0.2777], ["H", "4e", 0.1658, 0.0424, 0.624], ["H", "4e", 0.2086, 0.1027, 0.2347], ["H", "4e", 0.262, 0.6282, 0.4496], ["H", "4e", 0.2988, 0.088, 0.9815], ["H", "4e", 0.4031, 0.7572, 0.7494], ["C", "4e", 0.1658, 0.5974, 0.0726], ["C", "4e", 0.481, 0.1902, 0.2083], ["O", "4e", 0.0566, 0.7092, 0.0867], ["O", "4e", 0.0999, 0.1253, 0.1971], ["O", "4e", 0.2262, 0.002, 0.9249], ["O", "4e", 0.2759, 0.6361, 0.0041], ["O", "4e", 0.4111, 0.088, 0.2866], ["O", "4e", 0.4261, 0.2624, 0.5845]], "relaxed_in": "r²SCAN+U+rVV10 (U = 1.7 eV on Mn)", "starting_structure": "a measured one from the Crystallography Open Database"}, "ground_state": {"method": "r²SCAN+U+rVV10", "program": "dft", "energy_above_hull_meV_per_atom": 89, "band_gap_eV": 3.8, "magnetic_order": "antiferromagnetic"}, "notes_on_the_results": {"on_the_method": {"known_error": "We have no test on such salts of divalent manganese, and in our tests on ten ionic halides without moments, to which it gave 4 to 6 eV, HSE06 was 1.1 to 2.6 eV narrower than the measured band gap."}}, "run_times": {"this_property": ["HSE06 single point with band energies (60 atoms, 12 k-points, bands at 6 k-points, spin-polarised): 78 s on 16 vCPUs (AMD EPYC)."]}}